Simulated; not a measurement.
{"formula": "Cs2NaPbBr5", "space_group": "Cmc2_1", "property": "electric field gradients and quadrupole couplings", "method": {"name": "r²SCAN+rVV10", "program": "dft", "known_error": "In our tests on 74 crystals, 83 quadrupole couplings of various elements lay typically 10% from the measured ones, and within 25% four times in five, though small ones can be far off."}, "notes": ["The gradients are for atoms at rest. Vzz is the tensor's principal value of largest size. A coupling is the size of eQVzz/h, for the isotope's tabulated quadrupole moment Q (Stone, IAEA, INDC(NDS)-0833, 2021). A site's number counts its element's sites in the structure's order.", "Spin–orbit coupling is left out, which can move the gradients at and beside Pb. In our tests it moved some heavy elements' by next to nothing, and Bi's in Bi₂Se₃ by over half.", "We haven't compared a gradient at Pb with measurement, so the known error doesn't cover it.", "The remaining notes are on the crystal's structure and ground state.", "Without spin–orbit coupling, the gap in r²SCAN+rVV10 of a halide of Tl or Pb is typically about 10% too narrow.", "With spin–orbit coupling a gap in r²SCAN+rVV10 is usually too narrow, so it needn't be nearer the real one than the gap without."], "caution": "Some of these results are doubtful; see the notes after them.", "values": {"sites": {"Cs1": {"Vzz_1e21_V_per_m2": -6.29, "asymmetry": 0.54, "isotope": "133Cs", "quadrupole_coupling_size_MHz": 0.522, "highest_NQR_line_MHz": 0.108}, "Cs2": {"Vzz_1e21_V_per_m2": -2.86, "asymmetry": 0.95, "isotope": "133Cs", "quadrupole_coupling_size_MHz": 0.237, "highest_NQR_line_MHz": 0.046}, "Na": {"Vzz_1e21_V_per_m2": 0.93, "asymmetry": 0.68, "isotope": "23Na", "quadrupole_coupling_size_MHz": 2.34, "highest_NQR_line_MHz": 1.26}, "Pb": {"Vzz_1e21_V_per_m2": 8.19, "asymmetry": 0.75}, "Br1": {"Vzz_1e21_V_per_m2": 12.1, "asymmetry": 0.07, "Vzz_axis": "towards a neighbouring Pb", "isotope": "79Br", "quadrupole_coupling_size_MHz": 90.4, "highest_NQR_line_MHz": 45.3}, "Br2": {"Vzz_1e21_V_per_m2": -13.9, "asymmetry": 0.64, "Vzz_axis": "along b", "isotope": "79Br", "quadrupole_coupling_size_MHz": 104, "highest_NQR_line_MHz": 55.2}, "Br3": {"Vzz_1e21_V_per_m2": -10.5, "asymmetry": 0.72, "Vzz_axis": "at 90° to its shortest bond (to Pb)", "isotope": "79Br", "quadrupole_coupling_size_MHz": 78.4, "highest_NQR_line_MHz": 42.4}, "Br4": {"Vzz_1e21_V_per_m2": 12.1, "asymmetry": 0.15, "Vzz_axis": "along b (along its bonds to Na and Pb)", "isotope": "79Br", "quadrupole_coupling_size_MHz": 90.3, "highest_NQR_line_MHz": 45.3}, "Br5": {"Vzz_1e21_V_per_m2": 2.85, "asymmetry": 0.31, "Vzz_axis": "along c", "isotope": "79Br", "quadrupole_coupling_size_MHz": 21.3, "highest_NQR_line_MHz": 10.8}}}, "structure": {"cell": {"a": 4.661, "b": 19.78, "c": 14.512}, "sites": [["Cs", "4a", 0, 0.1064, 0], ["Cs", "4a", 0, 0.136, 0.3894], ["Na", "4a", 0, 0.4829, 0.2256], ["Pb", "4a", 0, 0.209, 0.6831], ["Br", "4a", 0, 0.0621, 0.6378], ["Br", "4a", 0, 0.2824, 0.047], ["Br", "4a", 0, 0.3142, 0.3192], ["Br", "4a", 0, 0.3646, 0.6915], ["Br", "4a", 0, 0.5066, 0.4122]], "relaxed_in": "r²SCAN+rVV10", "starting_structure": "a calculated one from the Alexandria database"}, "ground_state": {"method": "r²SCAN+rVV10", "program": "dft", "energy_above_hull_meV_per_atom": 37, "magnetic_order": "none"}, "notes_on_the_results": {"notes": ["By Löwdin's projections, Br1's p orbital along the axis of Vzz holds 1.75 electrons, and the two across it 1.90 each on average; Br2's p orbital along the axis of Vzz holds 1.87 electrons, and the two across it 1.75 each on average; Br4's p orbital along the axis of Vzz holds 1.77 electrons, and the two across it 1.85 each on average. These counts move charge from anions to cations, so they compare only between sites with like neighbours, and to about 0.03 electron. In our tests an imbalance of under 0.2 electron followed the gradient poorly.", "Where the asymmetry is near 1, Vzz's sign and axis say little.", "The remaining notes are on the crystal's structure and ground state.", "The crystal's relaxation moved far from the starting structure."]}, "run_times": {"this_property": ["r²SCAN+rVV10 single point with electric field gradients (18 atoms, 81 k-points): 20 s on 16 vCPUs (Intel Xeon).", "r²SCAN+rVV10 single point (18 atoms, 81 k-points): 50 s on 16 vCPUs (Intel Xeon).", "Together these used 19 vCPU-minutes."]}}